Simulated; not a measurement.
{"formula": "Ta2N", "space_group": "P-31m", "property": "phonon-limited electrical resistivity", "method": {"name": "Harmonic phonons and their coupling to the electrons by linear response in r²SCAN, without spin–orbit coupling, and then the Boltzmann equation, whose result our own script scales to the converged plasma energy", "program": "dft", "known_error": "In our tests it gave 0.35 to 1.6 times the measured resistivities of 37 compounds, and typically 0.85 times."}, "notes": ["The mesh of phonons stands for a supercell 12 Å wide. The electrons' smearing of 0.4 eV, with which the phonons were calculated, can hide a weak charge-density wave.", "The resistivity that is given without an axis is the inverse of the conductivity's mean over directions, the mean free path is a mean too, and the plasma energy a root mean square.", "Spin–orbit coupling is left out, which may matter with Ta.", "In our tests on 20 superconductors, λ in r²SCAN was typically 1.5 times the value inferred from experiment."], "values": {"resistivity_300K_microohm_cm": 30, "resistivity_by_axis_300K_microohm_cm": {"a": 41, "c": 19}, "resistivity_rise_300K_percent_per_K": 0.37, "resistivity_77K_microohm_cm": 4.9, "resistivity_of_8nm_wire_along_best_of_three_axes_300K_microohm_cm": 28, "current_weighted_mean_free_path_300K_nm": 6.1, "drude_lifetime_300K_fs": 10, "electronic_thermal_conductivity_by_wiedemann_franz_300K_W_per_m_K": 25, "plasma_energy_eV": 4.0, "root_mean_square_fermi_speed_1e6_m_per_s": 0.53, "states_of_both_spins_at_fermi_level_per_eV_per_atom": 0.29, "electron_phonon_coupling_lambda": 0.4, "transport_electron_phonon_coupling": 0.42, "phonon_energy_below_which_half_of_the_transport_coupling_lies_meV": 15}, "measured": ["Measured on Ta2N (phase not stated): resistivity 263 μΩ cm (293 K).", "Measured on Ta2N (hexagonal, P63/mmc): resistivity 263 μΩ cm.", "Measured on Ta2N (hexagonal): resistivity 263 μΩ cm."], "structure": {"cell": {"a": 5.292, "c": 4.928}, "sites": [["Ta", "6k", 0.3333, 0, 0.2466], ["N", "1a", 0, 0, 0], ["N", "2d", "1/3", "2/3", 0.5]], "relaxed_in": "r²SCAN", "starting_structure": "a calculated one from the Materials Project"}, "ground_state": {"method": "r²SCAN", "program": "dft", "energy_above_hull_meV_per_atom": 0, "magnetic_order": "none"}, "notes_on_the_results": {"notes": ["In μΩ cm, the resistivity is 1207 times the transport coupling, λ_tr, over the square of the plasma energy in eV, times 0.94 for how fully 300 K excites the phonons, and times 0.99 for the rest: the current favours the states that scatter least, and the bands change within kT of the Fermi level. The rise with temperature and the value at 77 K are by Ziman's formula, which at 77 K lay 10 to 80% above the full Boltzmann equation in our tests.", "The wire is a square one along c, the best of three directions at right angles, whose walls scatter every electron diffusely.", "The mean free path isn't scaled to the converged plasma energy, and its convergence with the mesh for the Fermi surface wasn't checked. With an eighth of the points on the mesh for the Fermi surface, the resistivity comes out 1% lower, and the wire's differs by 5%. The full mesh's density of states is within 3% of the converged one. The phonons' own mesh wasn't refined. The phonons were calculated directly at only some of the wavevectors that would double the primitive cell, so an instability there could be missed. They are only interpolated at q = (0, 0, 0.5) and q = (0.5, 0, 0.5) in the reciprocal axes of the cell that is given."]}, "run_times": {"this_property": ["r²SCAN single point, 2 runs (9 atoms): 3 s (96 k-points) and 10 s (10×10×10 k-mesh) on 4 vCPUs (AMD EPYC).", "r²SCAN relaxation (9 atoms, 392 k-points, 2 steps): 11 s on 4 vCPUs (Intel Xeon 6975P-C).", "r²SCAN DFPT electron–phonon coupling with its ground state, Boltzmann resistivity and Eliashberg equations (9 atoms, 324 k-points, 12-point q-mesh, 6,144-point fine k- and q-mesh): 24 min on 60 vCPUs (AMD EPYC).", "Together these used 24 vCPU-hours."]}}